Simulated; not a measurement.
{"formula": "Sc6RhBi2", "space_group": "P-62m", "property": "Bader charges", "method": {"name": "r²SCAN, with Bader's analysis of the density", "program": "our DFT code", "known_error": "In our tests on over 100 crystals, our DFT code's and VASP's mean charges of an element differed by 0.01 e in the median, and by about 0.3 e at most, in perchlorates, where our DFT code's match a calculation with all the electrons."}, "notes": ["A Bader charge is not an oxidation state: in a salt it's usually smaller, and in an alloy it also counts how the atoms share the space.", "Our own script averages the atoms' charges, and gives any maximum of the density on a bond between two like atoms of a non-metal or metalloid to those atoms.", "Electrons between the atoms, as in an electride, count as an atom's unless the density has a maximum there.", "The values leave out spin–orbit coupling."], "caution": "The crystal's structure or ground state is in some doubt; see the notes after the results.", "structure": {"cell": {"a": 7.816, "c": 3.955}, "sites": [["Sc", "3f", 0.39, 0, 0], ["Sc", "3g", 0.7646, 0, 0.5], ["Rh", "1a", 0, 0, 0], ["Bi", "2d", "1/3", "2/3", 0.5]], "relaxed_in": "r²SCAN", "starting_structure": "a calculated one from the Open Quantum Materials Database"}, "values": {"mean_charges_e": {"Sc": 1.31, "Rh": -3.61, "Bi": -2.12}, "mean_basin_volumes_Å3": {"Sc": 14.2, "Rh": 40.1, "Bi": 41.9}}, "ground_state": {"method": "r²SCAN", "program": "our DFT code", "energy_above_hull_meV_per_atom": 10, "magnetic_order": "ferromagnetic"}, "notes_on_the_results": {"notes": ["The remaining notes are on the crystal's structure and ground state.", "DFT often gives a metal weak moments that the real one lacks, so this one's may not be real."]}, "run_times": {"this_property": ["Our DFT code, r²SCAN single point with Bader charges (9 atoms, 637 k-points, spin-polarised): 32 s on 16 vCPUs (AMD EPYC)."]}}